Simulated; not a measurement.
{"formula": "Sr5(BO3)3Br", "space_group": "C222_1", "property": "lattice thermal conductivity", "of": {"temperature_K": 600}, "method": {"name": "the phonons' Boltzmann equation by relaxation times, with three-phonon and isotope scattering, and wave-like tunnelling between branches, on forces from r²SCAN", "program": "The DFT code and phono3py 4.13, with our own scripts for the force constants", "known_error": "In our tests near 300 K, some in PBEsol, crystals that were too anharmonic for this method or had imaginary modes came out at 0.3 to 4 times the measured value."}, "notes": ["The crystal is taken as perfectly ordered, and any mixing of its elements on one kind of site, as in a solid solution, would usually lower the conductivity, and greatly if their masses differ widely.", "An element's sites are numbered in the order in which the structure lists them.", "Wavevectors q are in the reciprocal axes of the conventional cell.", "The remaining notes are on the crystal's structure and ground state.", "The gap in r²SCAN is typically 20 to 30% too narrow, by our tests."], "caution": "Some of these results are doubtful; see the notes after them.", "structure": {"cell": {"a": 10.052, "b": 14.142, "c": 7.584}, "sites": [["Sr", "4a", 0.2423, 0, 0], ["Sr", "4b", 0, 0.3631, 0.25], ["Sr", "4b", 0, 0.6355, 0.25], ["Sr", "8c", 0.1375, 0.1305, 0.4282], ["B", "4a", 0.627, 0, 0], ["B", "8c", 0.1947, 0.2113, 0.0278], ["O", "4a", 0.4887, 0, 0], ["O", "8c", 0.1174, 0.1469, 0.1166], ["O", "8c", 0.1429, 0.2988, 0.986], ["O", "8c", 0.1738, 0.3112, 0.4856], ["O", "8c", 0.1918, 0.498, 0.8399], ["Br", "4b", 0, 0.9378, 0.25]], "relaxed_in": "r²SCAN", "starting_structure": "a calculated one from the Materials Project"}, "values": {"conductivity_W_per_m_K": null}, "ground_state": {"method": "r²SCAN", "program": "dft", "energy_above_hull_meV_per_atom": 10, "magnetic_order": "none"}, "notes_on_the_results": {"notes": ["The conductivity isn't settled, since the fitted force constants give imaginary phonons, among them one of 8i cm⁻¹ at q = (2/5, 0, 0) (in the Brillouin zone of C222_1), with 51% of its kinetic energy on Sr (33% on Sr4), 32% on O (17% on O5) and 15% on Br, which may be the fit's error or a real instability.", "With the imaginary modes simply left out, phono3py gives 0.80 W/(m K) at 600 K, as a mean over directions, with principal values from 0.68 to 0.88. That is by relaxation times and tunnelling, and without four-phonon scattering. It may be far off, and counts as no value. In our test in DFT, five real crystals with modes of up to 110i cm⁻¹ came out at 0.3 to 1.9 times their measured conductivities.", "Its harmonic spectrum, by frozen waves, leaves it unsettled whether any mode is imaginary. The lowest came out at 12i cm⁻¹ at q = (1/2, 0, 0)."]}, "run_times": {"this_property": ["Drawing of randomly displaced supercells: 4 s on 4 vCPUs (AMD EPYC).", "r²SCAN single point, 74 runs: from 13 s (180 atoms, 1 k-point) to 50 s (180 atoms, 4 k-points) on 16 vCPUs, summing to 28 min.", "r²SCAN DFPT permittivity and Born charges with their ground state (36 atoms, 3×3×3 k-mesh, further k-points of its own for the field's response): 36 s on 16 vCPUs (AMD EPYC).", "phono3py, harmonic phonons, after a fit of force constants to given forces (36 atoms, 150 q-points): 9.6 min on 16 vCPUs (Intel Xeon).", "phono3py, phonon Boltzmann transport by relaxation times with three-phonon scattering, after a fit of force constants to given forces (36 atoms, 150 q-points): 9.5 min on 16 vCPUs (Intel Xeon).", "Together these used 13 vCPU-hours."]}}